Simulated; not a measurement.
{"formula": "Na2S", "space_group": "Fm-3m", "property": "relaxed structure and ground state", "method": {"name": "OFR2", "program": "VASP 6.6.1", "in_general": "The crystal is relaxed with density functional theory in VASP, a plane-wave PAW code, using OFR2, a meta-GGA functional that takes the density's Laplacian in place of the orbitals' kinetic energy, with spin. DFT starts from a learned potential's guess (PET-MAD or PET-OMat) where that lies near the starting structure, and from the starting structure too where the guess goes far. A few collinear magnetic orders are tried wherever a moment survives, and the relaxation keeps the starting symmetry unless such an order lowers it. All this is at 0 K, for perfectly ordered crystals, without zero-point energy, spin–orbit coupling, a Hubbard U or long-range dispersion forces. VASP gives the energies, forces and stresses, and our own optimiser moves the atoms and the cell, with the stress corrected for the finite cutoff. In our tests 14 of 17 magnets with up to four atoms gave a result, for 4 to 38 core-hours each, and most larger ones hadn't after three hours on 16 CPUs. Its stress missed its energy's slope by enough to move the volumes of elemental H, Mn and Fe by 4 to 5%, and its forces on Zr were noisy by up to 0.08 eV/Å. Two elements that it doesn't take here converged in it to energies that seem too low by over 0.1 eV per atom, and a compound could do the same.", "caveats": ["In our tests this functional took one or more elements, which it isn't run on, to energies that seem too low by over 0.1 eV per atom. A compound could do the same."]}, "values": {"volume_Å3_per_atom": 22.52, "density_g_per_cm3": 1.92, "formation_energy_eV_per_atom": -1.132, "band_gap_eV": 2.7, "least_direct_gap_eV": 2.7, "magnetic_order": "none"}, "structure": {"cell": {"a": 6.466}, "sites": [["Na", "8c", 0.25, 0.25, 0.25], ["S", "4a", 0, 0, 0]], "relaxed_in": "OFR2", "starting_structure": "a measured one from the Crystallography Open Database", "before_relaxation": {"space_group": "Fm-3m", "cell": {"a": 6.547}, "sites": [["Na", "8c", 0.25, 0.25, 0.25], ["S", "4a", 0, 0, 0]]}}, "measured": ["Measured at an unlisted temperature: a = 6.547 Å (Bonneau et al., Inorganic Chemistry 31, 2127, 1992; COD 4344366). The relaxed volume is 3.7% smaller."], "notes_on_the_results": {"notes": ["Relaxed Na₂S: space group Fm-3m, 3 atoms in the primitive cell, 22.52 Å³ per atom, 1.92 g/cm³", "Neighbours: Na has 4 S at 2.80 Å [NaS₄ tetrahedron]. S has 8 Na at 2.80 Å [SNa₈ cube]. The shortest Na–Na distance is 3.23 Å.", "Formation energy: −1.132 eV per atom, from bcc Na (space group Im-3m) and orthorhombic S₈ (space group Fddd).", "Magnetism: no moments survive from a start with parallel spins.", "Band gap (OFR2): 2.70 eV, direct, at Γ."]}, "run_times": {"this_calculation": ["VASP, OFR2 single point, 2 runs (3 atoms): 59 s (4×4×4 k-mesh, spin-polarised, light settings) and 5.3 min (7×7×7 k-mesh) on 4 vCPUs (AMD EPYC).", "The learned potential PET-OMat, finite-difference Hessian to precondition DFT's relaxation (3 atoms): 13 s on 4 vCPUs (AMD EPYC).", "VASP, OFR2 relaxation (3 atoms, 4×4×4 k-mesh, 2 steps): 6.7 min on 4 vCPUs (AMD EPYC).", "VASP, OFR2 single point with band energies (3 atoms, 5×5×5 k-mesh, bands at 56 k-points): 4.1 min on 4 vCPUs (AMD EPYC).", "Together these used 69 vCPU-minutes."]}}